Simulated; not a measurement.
{"formula": "TlNO3", "space_group": "P3_1", "property": "electric field gradients and quadrupole couplings", "method": {"name": "r²SCAN", "program": "dft", "known_error": "In our tests on 74 crystals, 83 quadrupole couplings of various elements lay typically 10% from the measured ones, and within 25% four times in five, though small ones can be far off."}, "notes": ["The gradients are for atoms at rest. Vzz is the tensor's principal value of largest size. A coupling is the size of eQVzz/h, for the isotope's tabulated quadrupole moment Q (Stone, IAEA, INDC(NDS)-0833, 2021). A site's number counts its element's sites in the structure's order.", "Spin–orbit coupling is left out, which can move the gradients at and beside Tl. In our tests it moved some heavy elements' by next to nothing, and Bi's in Bi₂Se₃ by over half.", "We haven't compared a gradient at Tl1, Tl2 and Tl3 with measurement, so the known error doesn't cover it.", "The remaining notes are on the crystal's structure and ground state.", "The gap in r²SCAN is typically 20 to 30% too narrow, by our tests.", "With spin–orbit coupling a gap in r²SCAN is usually too narrow, so it needn't be nearer the real one than the gap without."], "caution": "Some of these results are doubtful; see the notes after them.", "structure": {"cell": {"a": 10.357, "c": 7.295}, "sites": [["Tl", "3a", 0.0878, 0.217, 0], ["Tl", "3a", 0.1127, 0.553, 0.3621], ["Tl", "3a", 0.4496, 0.2395, 0.387], ["N", "3a", 0.0959, 0.8902, 0.1439], ["N", "3a", 0.1289, 0.5952, 0.8288], ["N", "3a", 0.4591, 0.2202, 0.9119], ["O", "3a", 0.0215, 0.2504, 0.4391], ["O", "3a", 0.0593, 0.8059, 0.2802], ["O", "3a", 0.0695, 0.461, 0.7879], ["O", "3a", 0.0923, 0.639, 0.9692], ["O", "3a", 0.1147, 0.109, 0.376], ["O", "3a", 0.2297, 0.6915, 0.7261], ["O", "3a", 0.4019, 0.299, 0.9421], ["O", "3a", 0.4256, 0.1378, 0.7739], ["O", "3a", 0.5543, 0.2226, 0.0228]], "relaxed_in": "r²SCAN", "starting_structure": "a calculated one from the Materials Project"}, "values": {"sites": {"Tl1": {"Vzz_1e21_V_per_m2": 0.84, "asymmetry": 0.51}, "Tl2": {"Vzz_1e21_V_per_m2": 2.08, "asymmetry": 0.15}, "Tl3": {"Vzz_1e21_V_per_m2": 2.29, "asymmetry": 0.27}, "N1": {"Vzz_1e21_V_per_m2": -0.57, "asymmetry": 0.35, "Vzz_axis": "at 89° to its shortest bond (to O)", "isotope": "14N", "quadrupole_coupling_size_MHz": 0.283, "highest_NQR_line_MHz": 0.237}, "N2": {"Vzz_1e21_V_per_m2": -0.57, "asymmetry": 0.45, "Vzz_axis": "at 90° to its shortest bond (to O)", "isotope": "14N", "quadrupole_coupling_size_MHz": 0.279, "highest_NQR_line_MHz": 0.241}, "N3": {"Vzz_1e21_V_per_m2": -0.6, "asymmetry": 0.37, "Vzz_axis": "at 90° to its shortest bond (to O)", "isotope": "14N", "quadrupole_coupling_size_MHz": 0.294, "highest_NQR_line_MHz": 0.248}, "O1": {"Vzz_1e21_V_per_m2": 21.2, "asymmetry": 0.94, "isotope": "17O", "quadrupole_coupling_size_MHz": 13.1, "highest_NQR_line_MHz": 3.5}, "O2": {"Vzz_1e21_V_per_m2": 21.2, "asymmetry": 0.91, "isotope": "17O", "quadrupole_coupling_size_MHz": 13.1, "highest_NQR_line_MHz": 3.52}, "O3": {"Vzz_1e21_V_per_m2": 21.0, "asymmetry": 0.96, "isotope": "17O", "quadrupole_coupling_size_MHz": 13.0, "highest_NQR_line_MHz": 3.46}, "O4": {"Vzz_1e21_V_per_m2": 21.4, "asymmetry": 0.87, "isotope": "17O", "quadrupole_coupling_size_MHz": 13.2, "highest_NQR_line_MHz": 3.57}, "O5": {"Vzz_1e21_V_per_m2": 21.3, "asymmetry": 0.79, "isotope": "17O", "quadrupole_coupling_size_MHz": 13.2, "highest_NQR_line_MHz": 3.61}, "O6": {"Vzz_1e21_V_per_m2": 21.4, "asymmetry": 0.79, "isotope": "17O", "quadrupole_coupling_size_MHz": 13.2, "highest_NQR_line_MHz": 3.62}, "O7": {"Vzz_1e21_V_per_m2": 21.2, "asymmetry": 0.95, "isotope": "17O", "quadrupole_coupling_size_MHz": 13.1, "highest_NQR_line_MHz": 3.49}, "O8": {"Vzz_1e21_V_per_m2": 21.2, "asymmetry": 0.88, "isotope": "17O", "quadrupole_coupling_size_MHz": 13.1, "highest_NQR_line_MHz": 3.54}, "O9": {"Vzz_1e21_V_per_m2": 21.4, "asymmetry": 0.78, "isotope": "17O", "quadrupole_coupling_size_MHz": 13.2, "highest_NQR_line_MHz": 3.63}}}, "ground_state": {"method": "r²SCAN", "program": "dft", "energy_above_hull_meV_per_atom": 0, "magnetic_order": "none"}, "notes_on_the_results": {"notes": ["By Löwdin's projections, N1's p orbital along the axis of Vzz holds 1.15 electrons, and the two across it 0.98 each on average; N2's p orbital along the axis of Vzz holds 1.15 electrons, and the two across it 0.98 each on average; N3's p orbital along the axis of Vzz holds 1.15 electrons, and the two across it 0.98 each on average. These counts move charge from anions to cations, so they compare only between sites with like neighbours, and to about 0.03 electron. In our tests an imbalance of under 0.2 electron followed the gradient poorly.", "Where the asymmetry is near 1, Vzz's sign and axis say little.", "The remaining notes are on the crystal's structure and ground state.", "The ground state's band edges weren't searched for again with spin–orbit coupling, so its gap with that may be too wide."]}, "run_times": {"this_property": ["r²SCAN single point with electric field gradients (45 atoms, 80 k-points): 21 s on 16 vCPUs (AMD EPYC).", "r²SCAN single point (45 atoms, 80 k-points): 43 s on 16 vCPUs (Intel Xeon).", "Together these used 17 vCPU-minutes."]}}